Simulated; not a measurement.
{"formula": "CsRb3Np2S6", "space_group": "C2/m", "property": "altermagnetism and spin splitting", "method": {"name": "r²SCAN+rVV10", "program": "dft", "known_error": "Its classing of a given order agreed with a second analysis for all 137 antiferromagnets in our tests, so it is as sure as the calculated order and structure."}, "notes": ["These values belong to the calculated collinear order, which may well not be the real one, and another order would have others.", "The values leave out spin–orbit coupling.", "The remaining notes are on the crystal's structure and ground state.", "A partly filled 5f shell has several states in r²SCAN, and a calculation can end in one that is up to 0.1 eV per atom above the lowest, with another gap and another ranking of the magnetic orders.", "The moments on neptunium are the spins alone, without the orbital moment, which opposes the spin and is usually as large or larger. The real moments on neptunium, and their order, may be quite different, or they may vanish.", "r²SCAN puts the filled 5f levels of neptunium too high and the empty ones too low, so the real gap may be much wider than r²SCAN's.", "With spin–orbit coupling a gap in r²SCAN+rVV10 is usually too narrow, so it needn't be nearer the real one than the gap without.", "r²SCAN+rVV10 can choose the wrong magnetic order, or give one to a crystal that really has none."], "structure": {"cell": {"a": 19.477, "b": 4.197, "c": 9.259, "beta": 103.68}, "sites": [["Cs", "2a", 0, 0, 0], ["Rb", "2c", 0, 0, 0.5], ["Rb", "4i", 0.3471, 0, 0.1623], ["Np", "4i", 0.3265, 0, 0.6584], ["S", "4i", 0.1802, 0, 0.1523], ["S", "4i", 0.181, 0, 0.5507], ["S", "4i", 0.4603, 0, 0.7172]], "relaxed_in": "r²SCAN+rVV10", "starting_structure": "a calculated one from the Alexandria database"}, "values": {"is_altermagnet": false, "largest_spin_moment_within_a_sphere_μB": 2.87}, "ground_state": {"method": "r²SCAN+rVV10", "program": "dft", "energy_above_hull_meV_per_atom": 44, "magnetic_order": "antiferromagnetic"}, "notes_on_the_results": {"notes": ["In the calculated order, spins are opposed in all of the Np–Np pairs at 4.20 Å and in half at 4.21 Å. The real crystal's pattern can be another.", "It isn't an altermagnet, since a translation takes one spin's atoms to the other's, which makes the two spins' bands the same at every k-point. None of the orders that were searched is one."]}}